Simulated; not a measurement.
{"formula": "RbPuO(PO4)", "space_group": "C2/c", "property": "band gap", "method": {"name": "HSE06, without phonons or spin–orbit coupling", "program": "dft", "known_error": "We have no test on such magnets, and in our tests on four magnetic dioxides of actinides HSE06 missed the measured gap by 0.3 eV on average."}, "notes": ["The least direct gap is taken within one spin.", "HSE06's band edges were sought on its k-mesh, at points where the ground state's bands lie at or near their edges, and where its own levels pointed to a narrower gap. So a place that symmetry doesn't fix is usually taken from those bands, and is only rough.", "Spin–orbit coupling, which is left out, splits a partly filled f shell, and may change this gap markedly.", "Coordinates of k are in the reciprocal axes of the conventional cell.", "The remaining notes are on the crystal's structure and ground state.", "A partly filled 5f shell has several states in r²SCAN, and a calculation can end in one that is up to 0.1 eV per atom above the lowest, with another gap and another ranking of the magnetic orders.", "r²SCAN puts the filled 5f levels of plutonium too high and the empty ones too low, so the real gap may be much wider than r²SCAN's, as it was by 1.5 to 2 eV in our tests of three dioxides.", "r²SCAN can choose the wrong magnetic order, or give one to a crystal that really has none."], "caution": "The crystal's structure or ground state is in some doubt; see the notes after the results.", "values": {"band_gap_eV": 2.67, "gap_type": "indirect", "valence_top_at": "zone-boundary point k = (0, 1, 0)", "conduction_bottom_at": "near k = (0.28, 0, 0)", "least_direct_gap_eV": 2.71, "least_direct_gap_at": "Γ", "band_gap_with_spin_orbit_eV": null}, "structure": {"cell": {"a": 7.323, "b": 9.769, "c": 7.886, "beta": 115.72}, "sites": [["Rb", "4e", 0, 0.3393, 0.25], ["Pu", "4a", 0, 0, 0], ["P", "4e", 0, 0.6899, 0.25], ["O", "4e", 0, 0.0647, 0.25], ["O", "8f", 0.0763, 0.218, 0.6333], ["O", "8f", 0.174, 0.4034, 0.8824]], "relaxed_in": "r²SCAN", "starting_structure": "a calculated one from the Alexandria database"}, "ground_state": {"method": "r²SCAN", "program": "dft", "energy_above_hull_meV_per_atom": 67, "band_gap_eV": 0.94, "band_gap_with_spin_orbit_eV": 0.78, "magnetic_order": "ferromagnetic", "kind_of_order_is_decided_in_this_method": false}, "notes_on_the_results": {"notes": ["Both edges belong to the majority spin.", "HSE06 with spin–orbit coupling isn't set up here for magnets. The change that the coupling makes in r²SCAN would leave a gap of 2.51 eV, but what it does to this partly filled shell there needn't hold in HSE06.", "The remaining notes are on the crystal's structure and ground state.", "The ground state's moments on plutonium are the spins alone, without the orbital moments that spin–orbit coupling brings. The real moments on plutonium, and their order, may be quite different, or they may vanish.", "The magnetic order is undecided, since the lowest states are too close to rank with confidence."]}, "run_times": {"this_property": ["HSE06 single point with band energies, 2 runs (16 atoms, 30 k-points, bands at 5 k-points, spin-polarised): 2.6 to 2.9 min each on 16 vCPUs (AMD EPYC).", "PBEsol+U single point, 2 runs (16 atoms, 12 k-points, spin-polarised): 6 to 8 s each on 4 vCPUs (AMD EPYC).", "PBEsol+U search for the lowest filling of the orbitals (16 atoms, 12 k-points, spin-polarised, light settings): 20 s on 4 vCPUs (AMD EPYC).", "Together these used 91 vCPU-minutes."]}}